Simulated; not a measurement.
{"formula": "Ca2RuPtSn4", "space_group": "Amm2", "property": "orbital make-up of the electronic states", "method": {"name": "r²SCAN, with Löwdin's projections of the states", "program": "our DFT code", "known_error": "In our tests on 61 crystals, our DFT code and VASP agreed within 0.05 eV on a centre and 1 point on a share nine times in ten, but another choice of orbitals often changes a share by 10 to 60% of itself, and typically moves a centre by 0.1 eV, or by 0.3 for an early metal's d and 0.7 for a metal's p."}, "notes": ["Our DFT code projects the states on free atoms' orbitals, made orthogonal by Löwdin's method, and our own script averages over energy, so counts and shares are approximate.", "A shell's centre is the mean energy of the middle 80% of its filled states, over all its element's atoms, and its marks are the means around their 10% and 90% points. Its count includes its share of the bonds, so a formally empty shell has one too.", "Energies are from the Fermi level, and states are counted down to −12 eV, or −17 for Sn 5s and Sn 5p. A shell may have gaps between its marks, so its centre is a mean and needn't be a level. Weight in a distant band can pull a mark far out, and the centre too.", "Densities of states are of both spins, and are converged to about 5%, except beside narrow peaks and in dips. Those at the Fermi level are averaged over about 0.1 eV, so beside a steep edge they take in its tail.", "The rest of the states lies in shells that aren't named, such as most elements' outer s, or in no orbital, as between the atoms. Most metals' empty p shells aren't projected on, so their neighbours' counts and shares take in part of that weight.", "The empty d shell of Ca is projected on for the shares, and not for the counts.", "The d shell of Ca is wide enough to take in part of the neighbours' states, so its weight at the Fermi level can be too high.", "These states are calculated without spin–orbit coupling, which would split Pt 5d and Sn 5p."], "structure": {"cell": {"a": 7.571, "b": 4.352, "c": 10.93}, "sites": [["Ca", "2a", 0, 0, 0], ["Ca", "2b", 0.5, 0, 0.1344], ["Ru", "2a", 0, 0, 0.2767], ["Pt", "2b", 0.5, 0, 0.8552], ["Sn", "4c", 0.1994, 0, 0.7104], ["Sn", "4c", 0.2934, 0, 0.422]], "relaxed_in": "r²SCAN", "starting_structure": "a calculated one from the Open Quantum Materials Database"}, "values": {"filled_shells": {"Ru 4d": {"electrons_per_atom": 7.7, "centre_eV": -1.9, "lower_mark_eV": -3.9, "upper_mark_eV": -0.6}, "Pt 5d": {"electrons_per_atom": 9.1, "centre_eV": -3.76, "lower_mark_eV": -5.3, "upper_mark_eV": -2.2}, "Sn 5s": {"electrons_per_atom": 1.5, "centre_eV": -7.67, "lower_mark_eV": -9.9, "upper_mark_eV": -2.8}, "Sn 5p": {"electrons_per_atom": 2.9, "centre_eV": -3.16, "lower_mark_eV": -6.8, "upper_mark_eV": -0.7}}, "states_at_the_fermi_level_per_eV_per_atom": 0.36, "mean_states_per_eV_per_atom_in_ranges_from_the_fermi_level": {"−1.5 to 0 eV": 0.56, "−0.3 to 0 eV": 0.4, "0 to 0.3 eV": 0.36, "0 to 1.5 eV": 0.35}, "shares_at_the_fermi_level_percent": {"Sn 5p": 39, "Ru 4d": 25, "Ca 3d": 17, "Sn 5s": 6, "Pt 5d": 5, "the rest": 8}, "states_at_the_fermi_level_per_eV_per_atom_of_its_element": {"Ca 3d": 0.25, "Ru 4d": 0.72, "Pt 5d": 0.15, "Sn 5s": 0.041, "Sn 5p": 0.28}}, "ground_state": {"method": "r²SCAN", "program": "our DFT code", "energy_above_hull_meV_per_atom": 9, "magnetic_order": "none"}, "notes_on_the_results": {"notes": ["Within 1.5 eV of the Fermi level the density of states, per eV and atom and averaged over about 0.1 eV, is highest (0.84) at the lower end of that range. Within 1.5 eV of the Fermi level it is lowest (0.30) at +1.20 eV."]}, "run_times": {"this_property": ["Our DFT code, r²SCAN single point with density of states, 2 runs (8 atoms, 405 k-points, 2,304-point k-mesh for the density of states): 30 to 48 s each on 16 vCPUs (AMD EPYC).", "Of these, the runs added for the analysis of the shells (methods run: r²SCAN) used 8.0 vCPU-minutes.", "Of these, the runs added for the analysis of the Fermi level (methods run: r²SCAN) used 13 vCPU-minutes.", "A calculation may also rest on runs that weren't added for it."]}}